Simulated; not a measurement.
{"formula": "LiGaCl4", "space_group": "P2_1/c", "property": "infrared spectrum", "method": {"name": "r²SCAN, from the harmonic vibrations at Γ and the Born charges", "program": "dft", "known_error": "In our tests of r²SCAN on 200 measured infrared and Raman lines of 41 crystals, half of the frequencies were within 1.6% and nine in ten within 7%, soft ones worst, but no intensity was compared with a measurement."}, "notes": ["By symmetry, the optical modes are 18Ag + 18Bg, seen in Raman spectra alone; and 17Au + 16Bu, seen in infrared spectra alone.", "Only a few kinds of bond are examined in naming a mode's motion, so it may also stretch others.", "The lines are at their harmonic, transverse frequencies. Stability away from Γ wasn't calculated. Intensities are areas, averaged over directions and for a mole of the formula as it's written. A relative one has the largest as 100, and is null where symmetry forbids the line. Brackets give the direction of the field that is absorbed. Only the main shares of the kinetic energy are given.", "The remaining notes are on the crystal's structure and ground state.", "The gap of a halide in r²SCAN is typically 25 to 35% too narrow, by our tests."], "structure": {"cell": {"a": 7.026, "b": 6.546, "c": 12.919, "beta": 92.95}, "sites": [["Li", "4e", 0.1488, 0.019, 0.3683], ["Ga", "4e", 0.2987, 0.1734, 0.6021], ["Cl", "4e", 0.0699, 0.1894, 0.1903], ["Cl", "4e", 0.1871, 0.6358, 0.0674], ["Cl", "4e", 0.3096, 0.1819, 0.9509], ["Cl", "4e", 0.432, 0.6767, 0.8086]], "relaxed_in": "r²SCAN", "starting_structure": "a calculated one from the Materials Project"}, "values": {"infrared_active_lines": 33, "strongest_line_cm-1": 225, "its_intensity_km_per_mol": 230, "total_intensity_km_per_mol": 1143, "highest_polar_longitudinal_frequency_cm-1": 417, "lines": [{"frequency_cm-1": 30, "symmetry": "Ag", "relative_intensity": null, "raman_active": true, "kinetic_energy": "Cl 79%, Ga 20%", "motion": "shifts GaCl₄ groups"}, {"frequency_cm-1": 38, "symmetry": "Au (∥ b)", "relative_intensity": 0, "raman_active": false, "kinetic_energy": "Cl 65%, Ga 31%", "motion": "shifts GaCl₄ groups"}, {"frequency_cm-1": 42, "symmetry": "Bu (⊥ b)", "relative_intensity": 0, "raman_active": false, "kinetic_energy": "Cl 60%, Ga 38%", "motion": "shifts GaCl₄ groups"}, {"frequency_cm-1": 47, "symmetry": "Ag", "relative_intensity": null, "raman_active": true, "kinetic_energy": "Cl 77%, Ga 21%"}, {"frequency_cm-1": 47, "symmetry": "Bg", "relative_intensity": null, "raman_active": true, "kinetic_energy": "Cl 72%, Ga 26%"}, {"frequency_cm-1": 51, "symmetry": "Bg", "relative_intensity": null, "raman_active": true, "kinetic_energy": "Cl 69%, Ga 28%", "motion": "shifts GaCl₄ groups"}, {"frequency_cm-1": 58, "symmetry": "Au (∥ b)", "relative_intensity": 0, "raman_active": false, "kinetic_energy": "Cl 74%, Ga 24%", "motion": "shifts GaCl₄ groups"}, {"frequency_cm-1": 58, "symmetry": "Bg", "relative_intensity": null, "raman_active": true, "kinetic_energy": "Cl 70%, Ga 26%", "motion": "shifts GaCl₄ groups"}, {"frequency_cm-1": 61, "symmetry": "Ag", "relative_intensity": null, "raman_active": true, "kinetic_energy": "Cl 67%, Ga 31%", "motion": "shifts GaCl₄ groups"}, {"frequency_cm-1": 63, "symmetry": "Au (∥ b)", "relative_intensity": 0, "raman_active": false, "kinetic_energy": "Cl 92%", "motion": "turns GaCl₄ groups"}, {"frequency_cm-1": 63, "symmetry": "Bg", "relative_intensity": null, "raman_active": true, "kinetic_energy": "Cl 66%, Ga 33%", "motion": "shifts GaCl₄ groups"}, {"frequency_cm-1": 66, "symmetry": "Ag", "relative_intensity": null, "raman_active": true, "kinetic_energy": "Cl 59%, Ga 39%", "motion": "shifts GaCl₄ groups"}, {"frequency_cm-1": 71, "symmetry": "Au (∥ b)", "relative_intensity": 1, "raman_active": false, "kinetic_energy": "Cl 91%", "motion": "turns GaCl₄ groups"}, {"frequency_cm-1": 72, "symmetry": "Bu (⊥ b)", "relative_intensity": 1, "raman_active": false, "kinetic_energy": "Cl 95%", "motion": "turns GaCl₄ groups"}, {"frequency_cm-1": 77, "symmetry": "Bu (⊥ b)", "relative_intensity": 0, "raman_active": false, "kinetic_energy": "Cl 95%", "motion": "turns GaCl₄ groups"}, {"frequency_cm-1": 78, "symmetry": "Ag", "relative_intensity": null, "raman_active": true, "kinetic_energy": "Cl 81%, Ga 18%"}, {"frequency_cm-1": 79, "symmetry": "Bg", "relative_intensity": null, "raman_active": true, "kinetic_energy": "Cl 82%", "motion": "turns GaCl₄ groups"}, {"frequency_cm-1": 90, "symmetry": "Ag", "relative_intensity": null, "raman_active": true, "kinetic_energy": "Cl 87%", "motion": "turns GaCl₄ groups"}, {"frequency_cm-1": 90, "symmetry": "Bu (⊥ b)", "relative_intensity": 0, "raman_active": false, "kinetic_energy": "Cl 98%", "motion": "turns GaCl₄ groups"}, {"frequency_cm-1": 92, "symmetry": "Au (∥ b)", "relative_intensity": 0, "raman_active": false, "kinetic_energy": "Cl 93%", "motion": "turns GaCl₄ groups"}, {"frequency_cm-1": 94, "symmetry": "Bg", "relative_intensity": null, "raman_active": true, "kinetic_energy": "Cl 87%", "motion": "turns GaCl₄ groups"}, {"frequency_cm-1": 115, "symmetry": "Bu (⊥ b)", "relative_intensity": 17, "raman_active": false, "kinetic_energy": "Cl 64%, Ga 19%, Li 17%", "motion": "bends GaCl₄ groups"}, {"frequency_cm-1": 115, "symmetry": "Ag", "relative_intensity": null, "raman_active": true, "kinetic_energy": "Cl 76%, Li 16%"}, {"frequency_cm-1": 118, "symmetry": "Ag", "relative_intensity": null, "raman_active": true, "kinetic_energy": "Cl 70%, Li 29%", "motion": "bends GaCl₄ groups"}, {"frequency_cm-1": 119, "symmetry": "Au (∥ b)", "relative_intensity": 0, "raman_active": false, "kinetic_energy": "Cl 89%", "motion": "bends GaCl₄ groups"}, {"frequency_cm-1": 120, "symmetry": "Bg", "relative_intensity": null, "raman_active": true, "kinetic_energy": "Cl 94%", "motion": "bends GaCl₄ groups"}, {"frequency_cm-1": 125, "symmetry": "Bg", "relative_intensity": null, "raman_active": true, "kinetic_energy": "Cl 83%", "motion": "bends GaCl₄ groups"}, {"frequency_cm-1": 128, "symmetry": "Au (∥ b)", "relative_intensity": 0, "raman_active": false, "kinetic_energy": "Cl 52%, Ga 29%, Li 20%", "motion": "bends GaCl₄ groups"}, {"frequency_cm-1": 130, "symmetry": "Bu (⊥ b)", "relative_intensity": 0, "raman_active": false, "kinetic_energy": "Cl 85%", "motion": "bends GaCl₄ groups"}, {"frequency_cm-1": 132, "symmetry": "Au (∥ b)", "relative_intensity": 6, "raman_active": false, "kinetic_energy": "Cl 63%, Li 19%, Ga 18%", "motion": "bends GaCl₄ groups"}, {"frequency_cm-1": 134, "symmetry": "Ag", "relative_intensity": null, "raman_active": true, "kinetic_energy": "Cl 70%, Ga 18%", "motion": "bends GaCl₄ groups"}, {"frequency_cm-1": 145, "symmetry": "Bu (⊥ b)", "relative_intensity": 11, "raman_active": false, "kinetic_energy": "Cl 74%, Ga 24%", "motion": "bends GaCl₄ groups"}, {"frequency_cm-1": 146, "symmetry": "Ag", "relative_intensity": null, "raman_active": true, "kinetic_energy": "Cl 68%, Li 17%", "motion": "bends GaCl₄ groups"}, {"frequency_cm-1": 147, "symmetry": "Bg", "relative_intensity": null, "raman_active": true, "kinetic_energy": "Cl 81%", "motion": "bends GaCl₄ groups"}, {"frequency_cm-1": 148, "symmetry": "Au (∥ b)", "relative_intensity": 0, "raman_active": false, "kinetic_energy": "Cl 77%", "motion": "bends GaCl₄ groups"}, {"frequency_cm-1": 150, "symmetry": "Bu (⊥ b)", "relative_intensity": 24, "raman_active": false, "kinetic_energy": "Cl 82%", "motion": "bends GaCl₄ groups"}, {"frequency_cm-1": 156, "symmetry": "Au (∥ b)", "relative_intensity": 7, "raman_active": false, "kinetic_energy": "Cl 77%", "motion": "bends GaCl₄ groups"}, {"frequency_cm-1": 159, "symmetry": "Bu (⊥ b)", "relative_intensity": 25, "raman_active": false, "kinetic_energy": "Cl 65%, Ga 27%", "motion": "bends GaCl₄ groups"}, {"frequency_cm-1": 161, "symmetry": "Bg", "relative_intensity": null, "raman_active": true, "kinetic_energy": "Cl 69%, Li 22%", "motion": "bends GaCl₄ groups"}, {"frequency_cm-1": 167, "symmetry": "Ag", "relative_intensity": null, "raman_active": true, "kinetic_energy": "Cl 85%", "motion": "bends GaCl₄ groups"}, {"frequency_cm-1": 169, "symmetry": "Bg", "relative_intensity": null, "raman_active": true, "kinetic_energy": "Cl 78%, Ga 18%", "motion": "bends GaCl₄ groups"}, {"frequency_cm-1": 173, "symmetry": "Au (∥ b)", "relative_intensity": 20, "raman_active": false, "kinetic_energy": "Li 51%, Cl 45%"}, {"frequency_cm-1": 184, "symmetry": "Ag", "relative_intensity": null, "raman_active": true, "kinetic_energy": "Cl 54%, Li 40%", "motion": "bends GaCl₄ groups"}, {"frequency_cm-1": 194, "symmetry": "Bu (⊥ b)", "relative_intensity": 50, "raman_active": false, "kinetic_energy": "Li 61%, Cl 35%"}, {"frequency_cm-1": 202, "symmetry": "Bg", "relative_intensity": null, "raman_active": true, "kinetic_energy": "Li 79%, Cl 21%"}, {"frequency_cm-1": 225, "symmetry": "Bu (⊥ b)", "relative_intensity": 100, "raman_active": false, "kinetic_energy": "Li 83%, Cl 17%"}, {"frequency_cm-1": 235, "symmetry": "Au (∥ b)", "relative_intensity": 10, "raman_active": false, "kinetic_energy": "Li 73%, Cl 26%"}, {"frequency_cm-1": 238, "symmetry": "Ag", "relative_intensity": null, "raman_active": true, "kinetic_energy": "Li 68%, Cl 31%"}, {"frequency_cm-1": 238, "symmetry": "Bg", "relative_intensity": null, "raman_active": true, "kinetic_energy": "Li 70%, Cl 28%"}, {"frequency_cm-1": 256, "symmetry": "Bu (⊥ b)", "relative_intensity": 40, "raman_active": false, "kinetic_energy": "Li 83%, Cl 17%"}, {"frequency_cm-1": 257, "symmetry": "Ag", "relative_intensity": null, "raman_active": true, "kinetic_energy": "Li 76%, Cl 23%"}, {"frequency_cm-1": 259, "symmetry": "Bg", "relative_intensity": null, "raman_active": true, "kinetic_energy": "Li 75%, Cl 25%"}, {"frequency_cm-1": 284, "symmetry": "Au (∥ b)", "relative_intensity": 7, "raman_active": false, "kinetic_energy": "Li 82%, Cl 16%"}, {"frequency_cm-1": 338, "symmetry": "Bu (⊥ b)", "relative_intensity": 7, "raman_active": false, "kinetic_energy": "Cl 94%", "motion": "stretches Ga–Cl"}, {"frequency_cm-1": 338, "symmetry": "Bg", "relative_intensity": null, "raman_active": true, "kinetic_energy": "Cl 97%", "motion": "stretches Ga–Cl symmetrically"}, {"frequency_cm-1": 339, "symmetry": "Au (∥ b)", "relative_intensity": 2, "raman_active": false, "kinetic_energy": "Cl 97%", "motion": "stretches Ga–Cl symmetrically"}, {"frequency_cm-1": 340, "symmetry": "Ag", "relative_intensity": null, "raman_active": true, "kinetic_energy": "Cl 98%", "motion": "stretches Ga–Cl symmetrically"}, {"frequency_cm-1": 351, "symmetry": "Bg", "relative_intensity": null, "raman_active": true, "kinetic_energy": "Cl 64%, Ga 33%", "motion": "stretches Ga–Cl antisymmetrically"}, {"frequency_cm-1": 352, "symmetry": "Au (∥ b)", "relative_intensity": 63, "raman_active": false, "kinetic_energy": "Cl 63%, Ga 30%", "motion": "stretches Ga–Cl antisymmetrically"}, {"frequency_cm-1": 352, "symmetry": "Ag", "relative_intensity": null, "raman_active": true, "kinetic_energy": "Cl 61%, Ga 33%", "motion": "stretches Ga–Cl antisymmetrically"}, {"frequency_cm-1": 355, "symmetry": "Bu (⊥ b)", "relative_intensity": 27, "raman_active": false, "kinetic_energy": "Cl 66%, Ga 29%", "motion": "stretches Ga–Cl antisymmetrically"}, {"frequency_cm-1": 372, "symmetry": "Bu (⊥ b)", "relative_intensity": 23, "raman_active": false, "kinetic_energy": "Cl 63%, Ga 34%", "motion": "stretches Ga–Cl antisymmetrically"}, {"frequency_cm-1": 377, "symmetry": "Ag", "relative_intensity": null, "raman_active": true, "kinetic_energy": "Cl 58%, Ga 36%", "motion": "stretches Ga–Cl antisymmetrically"}, {"frequency_cm-1": 378, "symmetry": "Bg", "relative_intensity": null, "raman_active": true, "kinetic_energy": "Cl 59%, Ga 35%", "motion": "stretches Ga–Cl antisymmetrically"}, {"frequency_cm-1": 380, "symmetry": "Au (∥ b)", "relative_intensity": 6, "raman_active": false, "kinetic_energy": "Cl 58%, Ga 37%", "motion": "stretches Ga–Cl antisymmetrically"}, {"frequency_cm-1": 394, "symmetry": "Bu (⊥ b)", "relative_intensity": 45, "raman_active": false, "kinetic_energy": "Cl 59%, Ga 39%", "motion": "stretches Ga–Cl antisymmetrically"}, {"frequency_cm-1": 395, "symmetry": "Ag", "relative_intensity": null, "raman_active": true, "kinetic_energy": "Cl 56%, Ga 40%", "motion": "stretches Ga–Cl antisymmetrically"}, {"frequency_cm-1": 401, "symmetry": "Bg", "relative_intensity": null, "raman_active": true, "kinetic_energy": "Cl 55%, Ga 39%", "motion": "stretches Ga–Cl antisymmetrically"}, {"frequency_cm-1": 410, "symmetry": "Au (∥ b)", "relative_intensity": 0, "raman_active": false, "kinetic_energy": "Cl 57%, Ga 41%", "motion": "stretches Ga–Cl antisymmetrically"}]}, "ground_state": {"method": "r²SCAN", "program": "dft", "energy_above_hull_meV_per_atom": 0, "magnetic_order": "none"}, "notes_on_the_results": {"notes": ["The Born charges, as means over directions and each element's atoms, are 1.17 for Li, 2.41 for Ga and −0.89 for Cl. A line's dipole needn't follow from the mean Born charges, since their principal values run from −1.53 to −0.46 for Cl."]}, "run_times": {"this_property": ["r²SCAN DFPT Γ-point phonons, permittivity and Born charges with their ground state (24 atoms, 18 k-points, further k-points of its own for the field's response): 62 s on 16 vCPUs (AMD EPYC)."]}}